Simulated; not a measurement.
{"material": "amorphous Er₀.₇Al₀.₃O₀.₉₁N₀.₃₉ on monolayer WSe₂", "family": "amorphous insulators on monolayer channels", "design": {"channel": "WSe2", "host": "Er", "guest": "Al", "share": 0.3, "nitrogen": 0.3}, "what": "one periodic stack of amorphous Er₀.₇Al₀.₃O₀.₉₁N₀.₃₉ and monolayer WSe₂, with two interfaces", "formula": "Al17Er40W12H8N23O55Se24", "method": "A stack is periodic, with one perfect trigonal prismatic sheet of 12 formula units between the two faces of a film of the insulator. The film was melted and quenched alone by the learned potential PET-MAD, with every mass set to 25 u, and four hydrogens on each face, which extra anions balance (two H₂O in an oxide). Restraints kept it within 21 Å, the anions apart, and each hydrogen on an anion near its face. That potential, with D3's dispersion, laid the sheet on the film and set the stack's height. Then r²SCAN+rVV10 relaxed its atoms for up to about eight steps at Γ, and r²SCAN at one other k-point lined up the sheet and the film's middle by the potentials at their atoms. The insulator's edges are medians over 6 cells of the glass alone, which PET-MAD quenched and r²SCAN relaxed. They are from PBE0 with 1/ε∞ of exact exchange, in one snapshot of PET-MAD's zero-point and 300 K vibrations. The sheet is cut from the 2H crystal, as r²SCAN+rVV10 relaxes that. Its edges are the free sheet's in HSE06, each moved as spin–orbit coupling moves r²SCAN's. The code is our DFT code, but for the crystal, the spin–orbit shifts and the glass's ε∞, which are VASP's.", "check_against_measurements": {"summary": "This method failed its check, against 20 barriers for holes by photoemission on MoS₂ and WS₂ of one or more layers. A change of insulator was 1.31 eV off (root mean square), where 0.5 was allowed and predicting no change gives 1.28. The values were 1.0 eV off, and the worst, one each of TiO₂ and ZnO, 2.5 eV. Three changes of channel on silica were 0.95 eV off, against 0.57. Six conduction edges by internal photoemission were from 0.4 eV too low to 1.4 eV too high. These figures are from before hydrogen was tethered to the anions in the melt. The channel's gap, which the barrier for electrons subtracts, is unchecked, as are the density, the permittivity and the bonds.", "properties": {}}, "known_limit": "Where our DFT code holds a lanthanide's 4f shell in the core, it uses pslibrary's PAW files with an added f projector. That projector was set by agreement with VASP, so a repeat in VASP isn't wholly independent.", "caveats": ["The barriers rest on the dipoles of the film's faces, which the potential and the assumed amount of hydrogen set, and the standard errors leave that out. The potential feels no long-range field, and nothing keeps a film unpolarised. So a stack's barriers are for the film's middle, between faces whose own can differ by 2 eV. An insulator that is grown on a sheet may meet it quite differently, and its screening of the sheet's gap isn't included.", "A stack has a gap if r²SCAN gives it over 0.3 eV at its one k-point. The others are averaged in, and the mean is unsound if they are the majority.", "The learned potential treated Er as Y. DFT has Er with its 4f shell in the core, so the edges leave out any 4f levels.", "By our own rule, a cell is partly crystallised if its cations' strongest Bragg peak is over half a perfect crystal's. Glassy ones have 0.15 to 0.4 of it, and some lie between.", "The hybrid's gaps of these glasses can miss those of real films by about 2 eV either way. Silica's is 9.9 eV against a measured 8.9 (Afanas'ev and Stesmans, 2000).", "The quick quench leaves defects in some films, such as molecules of water, or silicon with under four anions."], "this_stack": {"electron_barrier_ev": 1.95, "hole_barrier_ev": 0.333, "r2scan_gap_at_one_k_point_ev": 0.783}, "mean_of_all_stacks": {"electron_barrier_ev": 2.279, "hole_barrier_ev": 0.004, "percent_with_a_gap": 87.5}, "partly_crystallised": false, "strongest_bragg_peak_of_the_cations": 0.18, "closest_pair_across_without_hydrogen": {"atoms": "Se–O", "angstrom": 2.99}, "hydrogens_on_no_anion": 0, "oxygens_with_two_or_more_hydrogens": 0, "quench_ps": 14.4, "structure_from_learned_potential": {"lattice_angstrom": [[11.424, 0.0, 0.0], [-5.712, 9.894, 0.0], [0.0, 0.0, 26.307]], "sites_fractional": [["W", 0.1561, 0.6831, 0.0555], ["Se", 0.8234, 0.3516, 0.9931], ["Se", 0.82, 0.3493, 0.1193], ["W", 0.3218, 0.0159, 0.0542], ["Se", 0.9883, 0.6819, 0.9925], ["Se", 0.9897, 0.6848, 0.118], ["W", 0.1562, 0.1823, 0.0549], ["Se", 0.8221, 0.849, 0.9896], ["Se", 0.8204, 0.8506, 0.1144], ["W", 0.3226, 0.5148, 0.0559], ["Se", 0.9913, 0.1863, 0.992], ["Se", 0.9861, 0.1792, 0.1181], ["W", 0.4848, 0.8462, 0.0538], ["Se", 0.156, 0.5133, 0.9941], ["Se", 0.1553, 0.5159, 0.1195], ["W", 0.4892, 0.3495, 0.055], ["Se", 0.1563, 0.0173, 0.9904], ["Se", 0.1553, 0.0152, 0.1179], ["W", 0.6534, 0.6818, 0.0531], ["Se", 0.3226, 0.3496, 0.9918], ["Se", 0.3225, 0.3478, 0.1187], ["W", 0.8221, 0.0167, 0.0527], ["Se", 0.4852, 0.6796, 0.9906], ["Se", 0.4891, 0.6833, 0.1173], ["W", 0.6548, 0.1836, 0.0552], ["Se", 0.3191, 0.8476, 0.9904], ["Se", 0.3225, 0.8503, 0.1181], ["W", 0.8217, 0.5169, 0.0557], ["Se", 0.4895, 0.1836, 0.9915], ["Se", 0.4879, 0.1823, 0.1182], ["W", 0.9901, 0.8512, 0.0537], ["Se", 0.6561, 0.5151, 0.9909], ["Se", 0.6548, 0.5182, 0.1179], ["W", 0.9875, 0.349, 0.0566], ["Se", 0.652, 0.0145, 0.9917], ["Se", 0.6541, 0.0135, 0.1162], ["Er", 0.2477, 0.6426, 0.4555], ["N", 0.088, 0.574, 0.8889], ["O", 0.7809, 0.6509, 0.3247], ["O", 0.8043, 0.9587, 0.2956], ["Er", 0.0449, 0.8275, 0.479], ["Er", 0.2948, 0.8121, 0.5803], ["O", 0.2325, 0.4307, 0.8472], ["O", 0.3522, 0.0947, 0.2848], ["Er", 0.7288, 0.9124, 0.2193], ["O", 0.862, 0.3398, 0.7082], ["N", 0.1763, 0.5255, 0.3495], ["O", 0.9766, 0.8348, 0.8469], ["O", 0.0341, 0.7196, 0.553], ["O", 0.024, 0.4616, 0.5639], ["O", 0.0464, 0.2476, 0.7455], ["Er", 0.2021, 0.2649, 0.7976], ["N", 0.5319, 0.9133, 0.5879], ["O", 0.3597, 0.8889, 0.4866], ["Er", 0.5317, 0.7257, 0.564], ["Er", 0.0373, 0.3353, 0.8832], ["Er", 0.0068, 0.1534, 0.6699], ["O", 0.2202, 0.018, 0.4431], ["O", 0.0827, 0.4019, 0.4442], ["Al", 0.1672, 0.6532, 0.3079], ["Er", 0.6562, 0.1266, 0.7197], ["Er", 0.3378, 0.2743, 0.2728], ["Er", 0.9197, 0.2943, 0.5072], ["Er", 0.9754, 0.745, 0.2806], ["O", 0.6399, 0.3123, 0.7694], ["Er", 0.2924, 0.7404, 0.7271], ["O", 0.5278, 0.1642, 0.4671], ["O", 0.1196, 0.3707, 0.6456], ["N", 0.015, 0.1259, 0.8566], ["O", 0.5651, 0.7152, 0.2321], ["Er", 0.7857, 0.9872, 0.8308], ["Er", 0.4285, 0.2074, 0.7487], ["N", 0.9883, 0.551, 0.2801], ["N", 0.8682, 0.0946, 0.5656], ["O", 0.7552, 0.127, 0.4538], ["Al", 0.4298, 0.6571, 0.2757], ["O", 0.8736, 0.6455, 0.7572], ["O", 0.972, 0.929, 0.6812], ["N", 0.932, 0.2717, 0.3216], ["Al", 0.8925, 0.5476, 0.4381], ["Er", 0.1055, 0.4109, 0.2689], ["O", 0.4246, 0.0304, 0.3814], ["O", 0.1375, 0.2399, 0.239], ["Er", 0.0114, 0.5979, 0.8109], ["O", 0.8476, 0.6879, 0.4303], ["Er", 0.2299, 0.0127, 0.3517], ["N", 0.4192, 0.4962, 0.2968], ["Er", 0.3568, 0.1786, 0.6243], ["O", 0.7032, 0.1915, 0.5759], ["Al", 0.6648, 0.895, 0.3394], ["Al", 0.3773, 0.0203, 0.4459], ["Al", 0.7164, 0.052, 0.6085], ["O", 0.2122, 0.6871, 0.6473], ["O", 0.4345, 0.663, 0.7321], ["O", 0.3034, 0.2475, 0.6951], ["Al", 0.8575, 0.4182, 0.3186], ["N", 0.6816, 0.8732, 0.4965], ["O", 0.4271, 0.0023, 0.7454], ["O", 0.9677, 0.0944, 0.4282], ["Er", 0.6646, 0.2057, 0.3967], ["O", 0.3119, 0.6414, 0.5352], ["N", 0.8391, 0.7588, 0.2245], ["O", 0.3455, 0.7549, 0.8152], ["O", 0.7063, 0.0987, 0.7958], ["O", 0.5983, 0.5795, 0.5188], ["Er", 0.3316, 0.4577, 0.3737], ["N", 0.7467, 0.7879, 0.6005], ["O", 0.1012, 0.5346, 0.7399], ["Al", 0.8428, 0.774, 0.3731], ["N", 0.2698, 0.6416, 0.2533], ["N", 0.5635, 0.2412, 0.6708], ["O", 0.4185, 0.635, 0.4254], ["Er", 0.7414, 0.8287, 0.6885], ["O", 0.8035, 0.1827, 0.8922], ["Al", 0.7523, 0.1545, 0.2937], ["Er", 0.5662, 0.3736, 0.4945], ["O", 0.4177, 0.4164, 0.777], ["Er", 0.6414, 0.5828, 0.259], ["N", 0.2092, 0.2124, 0.3542], ["Er", 0.1896, 0.2016, 0.4479], ["N", 0.8642, 0.424, 0.3885], ["Er", 0.3347, 0.9379, 0.8188], ["Er", 0.5881, 0.0255, 0.514], ["N", 0.6426, 0.0419, 0.2442], ["Er", 0.6147, 0.6838, 0.4491], ["O", 0.1552, 0.7936, 0.7705], ["Al", 0.9141, 0.5365, 0.5551], ["Er", 0.7385, 0.4596, 0.7088], ["O", 0.8214, 0.8681, 0.7707], ["N", 0.8138, 0.4523, 0.4971], ["N", 0.9887, 0.9505, 0.5283], ["O", 0.6321, 0.5739, 0.6852], ["N", 0.2144, 0.0661, 0.8052], ["O", 0.4888, 0.1402, 0.8577], ["O", 0.9396, 0.3701, 0.8156], ["N", 0.7447, 0.8568, 0.392], ["O", 0.8038, 0.5088, 0.8513], ["N", 0.8138, 0.4861, 0.6179], ["Al", 0.0779, 0.0107, 0.8529], ["N", 0.7637, 0.0366, 0.6736], ["Er", 0.422, 0.6171, 0.8171], ["Er", 0.0221, 0.4908, 0.6524], ["O", 0.0709, 0.667, 0.4435], ["O", 0.5483, 0.3672, 0.2387], ["Er", 0.7704, 0.6741, 0.8272], ["O", 0.4967, 0.7953, 0.3196], ["N", 0.5252, 0.3224, 0.5729], ["O", 0.6954, 0.2768, 0.3081], ["O", 0.0028, 0.8951, 0.3475], ["O", 0.6632, 0.0488, 0.3498], ["Er", 0.4108, 0.4819, 0.6962], ["O", 0.1319, 0.2711, 0.521], ["Al", 0.6555, 0.2994, 0.6081], ["Er", 0.4598, 0.9731, 0.2952], ["O", 0.6293, 0.745, 0.8475], ["O", 0.2019, 0.8204, 0.3129], ["Er", 0.9805, 0.0951, 0.3445], ["Al", 0.813, 0.9106, 0.5469], ["Al", 0.9869, 0.3601, 0.7531], ["Er", 0.0293, 0.8826, 0.6056], ["O", 0.2477, 0.962, 0.6068], ["Er", 0.0243, 0.8763, 0.7554], ["Er", 0.2242, 0.4443, 0.5749], ["O", 0.399, 0.3662, 0.4426], ["O", 0.4266, 0.5315, 0.6109], ["Al", 0.0182, 0.4037, 0.3826], ["Al", 0.7935, 0.9896, 0.4439], ["O", 0.1307, 0.1272, 0.6083], ["Er", 0.7169, 0.2849, 0.8403], ["Er", 0.6481, 0.5519, 0.6005], ["Al", 0.0378, 0.1191, 0.5542], ["H", 0.267, 0.6804, 0.2189], ["H", 0.5889, 0.3116, 0.245], ["H", 0.8631, 0.7437, 0.1887], ["H", 0.1039, 0.1991, 0.2061], ["H", 0.188, 0.6321, 0.8971], ["H", 0.4409, 0.1758, 0.8764], ["H", 0.7618, 0.1453, 0.9245], ["H", 0.0376, 0.5963, 0.9155]]}, "structure_after_r2scan": {"lattice_angstrom": [[11.424, 0.0, 0.0], [-5.712, 9.894, 0.0], [0.0, 0.0, 26.307]], "sites_fractional": [["W", 0.1854, 0.7522, 0.0592], ["Se", 0.8508, 0.4194, 0.9951], ["Se", 0.8507, 0.4187, 0.123], ["W", 0.3518, 0.0848, 0.0587], ["Se", 0.0182, 0.751, 0.9952], ["Se", 0.019, 0.7519, 0.1222], ["W", 0.1857, 0.2522, 0.0586], ["Se", 0.8509, 0.9175, 0.9947], ["Se", 0.8518, 0.9209, 0.1212], ["W", 0.3522, 0.5845, 0.0599], ["Se", 0.0193, 0.2542, 0.995], ["Se", 0.017, 0.2517, 0.1215], ["W", 0.5166, 0.9176, 0.0594], ["Se", 0.1873, 0.5859, 0.9967], ["Se", 0.184, 0.5846, 0.1228], ["W", 0.5171, 0.417, 0.0585], ["Se", 0.185, 0.0849, 0.9949], ["Se", 0.1852, 0.0849, 0.1221], ["W", 0.6838, 0.7513, 0.0587], ["Se", 0.3517, 0.4192, 0.9952], ["Se", 0.3517, 0.4169, 0.123], ["W", 0.8504, 0.0856, 0.0576], ["Se", 0.5169, 0.7509, 0.9956], ["Se", 0.5184, 0.753, 0.1229], ["W", 0.6851, 0.2523, 0.0587], ["Se", 0.3509, 0.9175, 0.9952], ["Se", 0.3514, 0.919, 0.1232], ["W", 0.8508, 0.5848, 0.0591], ["Se", 0.5183, 0.2513, 0.9948], ["Se", 0.518, 0.2509, 0.1224], ["W", 0.0185, 0.9183, 0.0585], ["Se", 0.6843, 0.5849, 0.9952], ["Se", 0.6821, 0.5831, 0.122], ["W", 0.0171, 0.4197, 0.0588], ["Se", 0.6802, 0.0822, 0.9963], ["Se", 0.6849, 0.0854, 0.1224], ["Er", 0.2355, 0.6199, 0.4584], ["N", 0.0766, 0.5442, 0.8851], ["O", 0.7784, 0.6351, 0.3269], ["O", 0.7955, 0.9449, 0.298], ["Er", 0.0351, 0.8079, 0.4789], ["Er", 0.2955, 0.7985, 0.58], ["O", 0.2212, 0.4054, 0.8354], ["O", 0.345, 0.0807, 0.2886], ["Er", 0.7138, 0.887, 0.2249], ["O", 0.8568, 0.3193, 0.7017], ["N", 0.1685, 0.5041, 0.3532], ["O", 0.9578, 0.8129, 0.8375], ["O", 0.0205, 0.7046, 0.5522], ["O", 0.0165, 0.4485, 0.5624], ["O", 0.0412, 0.2297, 0.7396], ["Er", 0.2048, 0.2473, 0.7858], ["N", 0.5242, 0.8938, 0.5864], ["O", 0.3557, 0.8717, 0.4874], ["Er", 0.5243, 0.7078, 0.5623], ["Er", 0.0251, 0.3095, 0.8706], ["Er", 0.9935, 0.1351, 0.6651], ["O", 0.2102, 0.9947, 0.4433], ["O", 0.0691, 0.3917, 0.449], ["Al", 0.1605, 0.6353, 0.3115], ["Er", 0.6535, 0.1132, 0.7188], ["Er", 0.3342, 0.2622, 0.2805], ["Er", 0.9088, 0.2781, 0.5093], ["Er", 0.9671, 0.725, 0.2838], ["O", 0.6459, 0.2987, 0.7633], ["Er", 0.2785, 0.7127, 0.7239], ["O", 0.5203, 0.1465, 0.4671], ["O", 0.1035, 0.3486, 0.6404], ["N", 0.9832, 0.095, 0.8503], ["O", 0.5551, 0.6923, 0.2389], ["Er", 0.7689, 0.9478, 0.8179], ["Er", 0.4356, 0.1947, 0.7458], ["N", 0.9818, 0.5343, 0.2836], ["N", 0.8637, 0.0777, 0.5677], ["O", 0.7482, 0.1125, 0.4551], ["Al", 0.4222, 0.636, 0.284], ["O", 0.8722, 0.6249, 0.7505], ["O", 0.9656, 0.91, 0.6761], ["N", 0.9223, 0.2515, 0.3241], ["Al", 0.8843, 0.5297, 0.4393], ["Er", 0.0968, 0.393, 0.2752], ["O", 0.4141, 0.0111, 0.3819], ["O", 0.1532, 0.2464, 0.2412], ["Er", 0.0021, 0.5775, 0.8062], ["O", 0.8429, 0.6744, 0.432], ["Er", 0.2206, 0.9938, 0.3533], ["N", 0.4236, 0.4819, 0.3075], ["Er", 0.3506, 0.1624, 0.6242], ["O", 0.6943, 0.172, 0.5738], ["Al", 0.6561, 0.8802, 0.3423], ["Al", 0.3695, 0.0014, 0.4466], ["Al", 0.7066, 0.033, 0.6079], ["O", 0.2027, 0.6708, 0.6447], ["O", 0.4112, 0.628, 0.7292], ["O", 0.3004, 0.2334, 0.6959], ["Al", 0.8491, 0.3982, 0.3204], ["N", 0.6738, 0.8582, 0.4966], ["O", 0.4258, 0.9907, 0.7418], ["O", 0.9609, 0.0826, 0.4283], ["Er", 0.6588, 0.1903, 0.3989], ["O", 0.3035, 0.6248, 0.5365], ["N", 0.8326, 0.7432, 0.2275], ["O", 0.34, 0.738, 0.8098], ["O", 0.6993, 0.0812, 0.7962], ["O", 0.5891, 0.5597, 0.5167], ["Er", 0.321, 0.434, 0.3804], ["N", 0.7359, 0.7662, 0.5971], ["O", 0.0917, 0.5174, 0.7349], ["Al", 0.8375, 0.7596, 0.3749], ["N", 0.2629, 0.6169, 0.2589], ["N", 0.5553, 0.2229, 0.669], ["O", 0.4081, 0.6109, 0.4305], ["Er", 0.7411, 0.8115, 0.6813], ["O", 0.815, 0.2337, 0.9012], ["Al", 0.7424, 0.1353, 0.2957], ["Er", 0.5557, 0.3546, 0.4942], ["O", 0.4223, 0.4005, 0.774], ["Er", 0.6349, 0.5663, 0.2648], ["N", 0.1996, 0.1923, 0.3569], ["Er", 0.1776, 0.1721, 0.4502], ["N", 0.8536, 0.4045, 0.3901], ["Er", 0.3263, 0.9206, 0.811], ["Er", 0.579, 0.0071, 0.5134], ["N", 0.6283, 0.0174, 0.2472], ["Er", 0.6089, 0.6717, 0.4499], ["O", 0.1489, 0.7739, 0.7663], ["Al", 0.9043, 0.5209, 0.5539], ["Er", 0.7372, 0.4426, 0.7026], ["O", 0.8111, 0.8373, 0.7617], ["N", 0.8016, 0.4325, 0.4974], ["N", 0.9857, 0.9393, 0.5262], ["O", 0.6307, 0.5576, 0.6819], ["N", 0.2009, 0.045, 0.8001], ["O", 0.4786, 0.1339, 0.8431], ["O", 0.9288, 0.353, 0.8081], ["N", 0.7401, 0.8427, 0.3934], ["O", 0.7995, 0.4945, 0.8439], ["N", 0.8033, 0.4663, 0.6161], ["Al", 0.0579, 0.9898, 0.8442], ["N", 0.7532, 0.0155, 0.6734], ["Er", 0.4098, 0.5946, 0.8108], ["Er", 0.0154, 0.4743, 0.6482], ["O", 0.0632, 0.6497, 0.4446], ["O", 0.5394, 0.3557, 0.2421], ["Er", 0.7584, 0.649, 0.816], ["O", 0.4866, 0.78, 0.3246], ["N", 0.5133, 0.304, 0.5718], ["O", 0.6868, 0.2576, 0.3101], ["O", 0.9965, 0.8791, 0.3482], ["O", 0.6526, 0.0327, 0.3522], ["Er", 0.4159, 0.4644, 0.6933], ["O", 0.126, 0.2568, 0.5204], ["Al", 0.6453, 0.2798, 0.6058], ["Er", 0.4486, 0.9563, 0.3004], ["O", 0.6203, 0.7225, 0.8376], ["O", 0.1958, 0.804, 0.3145], ["Er", 0.9734, 0.0781, 0.3469], ["Al", 0.8081, 0.8952, 0.5464], ["Al", 0.9816, 0.3423, 0.7469], ["Er", 0.034, 0.8741, 0.6022], ["O", 0.2475, 0.9501, 0.6028], ["Er", 0.0158, 0.8515, 0.7495], ["Er", 0.2192, 0.4284, 0.5736], ["O", 0.3829, 0.3352, 0.4452], ["O", 0.4211, 0.5159, 0.6096], ["Al", 0.0084, 0.3858, 0.3862], ["Al", 0.7873, 0.9764, 0.4447], ["O", 0.1272, 0.1117, 0.6077], ["Er", 0.7122, 0.2729, 0.8355], ["Er", 0.6409, 0.5354, 0.5973], ["Al", 0.0335, 0.106, 0.554], ["H", 0.2647, 0.6556, 0.224], ["H", 0.5785, 0.2988, 0.2486], ["H", 0.8584, 0.7386, 0.1907], ["H", 0.1184, 0.2011, 0.2092], ["H", 0.1754, 0.61, 0.8932], ["H", 0.4264, 0.1659, 0.861], ["H", 0.7673, 0.1459, 0.9167], ["H", 0.0211, 0.5618, 0.9112]]}, "definitions": "The barrier for holes is the channel's valence edge less the insulator's, and that for electrons is the insulator's conduction edge less the channel's. By our own rule, the glass's valence edge passes over one filled level for every 20 anions, which in oxides usually puts it 0.2 to 0.7 eV under the highest, and with nitrogen can put it further. Its conduction edge passes over up to as many empty levels that are spread over fewer than ten atoms.", "run_times": ["r²SCAN and HSE06 on the channel in our DFT code, 2 runs (3 to 12 atoms): 24 to 45 s each on 16 vCPUs (AMD EPYC, Intel Xeon).", "melt, quench and vibrations of the glass with PET-MAD, 6 runs (106 atoms): 1,478 to 2,058 s each on 4 vCPUs (AMD EPYC).", "r²SCAN relaxation of the glass in our DFT code, 6 runs (106 atoms): 102 to 420 s each on 16 vCPUs (AMD EPYC).", "levels of the glass in our DFT code, once with HSE06 and twice with dielectric-dependent PBE0, 6 runs (106 atoms): 199 to 638 s each on 16 vCPUs (AMD EPYC, Intel Xeon).", "melt and quench of the film with PET-MAD, 16 runs (143 atoms): 1,095 to 1,635 s each on 4 vCPUs (AMD EPYC, Intel Xeon).", "relaxation of the sheet on the film with PET-MAD and D3, 16 runs (179 atoms): 256 to 771 s each on 4 vCPUs (AMD EPYC, Intel Xeon).", "r²SCAN+rVV10 relaxation of the stack in our DFT code, 16 runs (179 atoms): 114 to 290 s each on 16 vCPUs (AMD EPYC, Intel Xeon)."]}